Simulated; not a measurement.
{"formula": "BaCeCl5", "space_group": "C2/c", "property": "refractive index and optical absorption", "method": {"name": "r²SCAN+U by independent particles, moved to HSE06's gap, without excitons, local fields, phonons or spin–orbit coupling", "program": "dft", "known_error": "We have no test on magnets, and in our tests on 54 other crystals with direct gaps over 1.2 eV, it missed the refractive index measured below the gap by 3% on average."}, "notes": ["Spin–orbit coupling, which is left out, splits a partly filled f shell, and may change the gap and this spectrum markedly.", "The onsets share the error of HSE06's gap. We have no test on such magnets, and in our tests on 44 magnetic insulators of 3d metals HSE06 missed the measured gap by 0.7 eV on average.", "Coordinates of k are in the reciprocal axes of the conventional cell.", "The remaining notes are on the crystal's structure and ground state.", "In our tests on UO₂, CeO₂ and CeF₃, the gap in r²SCAN+U was about 1 to 3 eV too narrow (against the measured gaps in Chen and Kaltsoyannis, J. Phys. Chem. C 126, 11426, 2022; Lukens et al., Chemical Science, 2023; and Itoh et al., Journal of Luminescence, 2009).", "r²SCAN+U can choose the wrong magnetic order, or give one to a crystal that really has none."], "caution": "Some of these results are doubtful; see the notes after them.", "structure": {"cell": {"a": 5.579, "b": 19.679, "c": 6.993, "beta": 93.09}, "sites": [["Ba", "4e", 0, 0.1742, 0.25], ["Ce", "4e", 0, 0.4221, 0.25], ["Cl", "4e", 0, 0.8706, 0.25], ["Cl", "8f", 0.0068, 0.3087, 0.9942], ["Cl", "8f", 0.2462, 0.4649, 0.6025]], "relaxed_in": "r²SCAN+U (U = 1 eV on Ce)", "starting_structure": "a calculated one, made by putting other elements into a structure from the Materials Project or the Crystallography Open Database and relaxing it with the learned potential PET-OMat"}, "values": {"refractive_index_at_long_wavelengths": 1.75, "electronic_permittivity": 3.06, "refractive_index_at_589_nm": 1.77, "refractive_index_at_589_nm_by_polarisation": {"at 41° from c": 1.74, "along b": 1.78, "at 45° from a": 1.78}, "birefringence_at_long_wavelengths": 0.033, "birefringence_at_589_nm": 0.035, "abbe_number": 57, "onset_of_direct_absorption_at_1_per_μm_eV": 6.06, "onset_above_band_gap_eV": 1.45, "onset_of_direct_absorption_at_10_per_μm_eV": 7.2, "direct_absorption_at_589_nm_per_μm": 0, "efficiency_of_an_ideal_solar_cell_0.5_μm_thick_by_direct_absorption_percent": 0.0}, "ground_state": {"method": "r²SCAN+U", "program": "dft", "energy_above_hull_meV_per_atom": 3, "magnetic_order": "ferromagnetic", "kind_of_order_is_decided_in_this_method": false}, "notes_on_the_results": {"notes": ["Every transition is moved up by 2.67 eV, which makes the least direct gap 4.61 eV, as in HSE06. That is also its band gap.", "The transition across r²SCAN+U's least direct gap, at the zone-boundary point k = (0.5, 0.5, 0), is forbidden or nearly so: its Kane energy 2|p|²/m is under 0.01 eV. No transition at that point up to 3.0 eV higher has a mean Kane energy of 1 eV.", "Direct absorption that is under 1 per μm, but can still matter in a thick piece, begins at the least direct gap of 4.61 eV.", "Some polarisation reaches 1 per μm at 4.73 eV, and each has done so by 5.37 eV. But they don't all reach it at once until 6.30 eV.", "Up to 12 eV, the mean ε₂, smoothed by 0.1 eV, has peaks of 0.97 at 7.6 eV and 6.5 at 10.4 eV.", "The shift exceeds the gap that it corrects, so the strength of the absorption near the edge is uncertain. Where that absorption is strong, the index is uncertain too, even at long wavelengths. In a magnet one shift for all transitions is crude, and those within an ion's own shell, which colour many such crystals, are missing. r²SCAN+U misplaces the f levels of Ce, so the transitions from or to them are unreliable.", "The remaining notes are on the crystal's structure and ground state.", "The magnetic order is undecided, since the lowest states are too close to rank with confidence.", "The gap depends on the order: in r²SCAN+U and on the same k-points, another state, with opposed spins and no net moment, has a gap that is 0.06 eV wider."]}, "run_times": {"this_property": ["HSE06 single point with band energies (14 atoms, 36 k-points, bands at 3 k-points, spin-polarised): 27 min on 16 vCPUs (AMD EPYC).", "r²SCAN+U single point with independent-particle optics, 2 runs (14 atoms, 108 k-points, spin-polarised): 87 s (1 k-point for the optics, 60 empty bands) and 14 min (103 empty bands, k·p interpolation between the k-points) on 16 vCPUs (Intel Xeon).", "Together these used 11 vCPU-hours."]}}